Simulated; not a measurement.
{"formula": "BaCdSbCl", "space_group": "P4/nmm", "property": "relaxed structure and formation energy", "method": {"name": "r²SCAN+rVV10", "program": "dft"}, "notes": ["A learned potential took the relaxation's first steps, and DFT finished it. No distortion of lower symmetry was looked for, except any that an order of spins or orbitals brings, so the crystal may be unstable against one.", "The hull is built from a list of measured and predicted phases of these elements, in the same method. Most of those were relaxed by a learned potential and then loosely by DFT, which in a few left the potential's cell as it was.", "The formation energy is relative to bcc Ba, hcp Cd, rhombohedral Sb and Cl₂ molecules.", "Our list of phases has no other structure of this formula, so none was compared.", "With spin–orbit coupling a gap in r²SCAN+rVV10 is usually too narrow, so it needn't be nearer the real one than the gap without."], "caution": "Some of these results are doubtful; see the notes after them.", "values": {"formation_energy_eV_per_atom": -1.547, "energy_above_hull_meV_per_atom": 15, "cohesive_energy_eV_per_atom": 3.46, "band_gap_eV": 0.11, "gap_is_direct": true, "least_direct_gap_eV": 0.11, "density_g_per_cm3": 5.67, "volume_Å3_per_atom": 29.82, "magnetic_order": "none", "formation_energy_with_spin_orbit_eV_per_atom": -1.548, "band_gap_with_spin_orbit_eV": 0.0, "states_at_fermi_level_with_spin_orbit_per_eV_per_atom": 0.014, "dimensions_of_bonding": 3, "is_polar": false, "nearest_neighbours_Å": {"Cd–Sb": 2.97, "Ba–Cl": 3.07}, "neighbours": {"Ba": "4 Cl at 3.07 Å and 4 Sb at 3.71 Å", "Cd": "4 Sb at 2.97 Å and 4 Cd at 3.38 Å", "Sb": "4 Cd at 2.97 Å and 4 Ba at 3.71 Å", "Cl": "4 Ba at 3.07 Å [ClBa₄ tetrahedron, angles 102 to 113°]"}, "lowest_mixture_of_other_formulas": [{"formula": "BaCd2Sb2", "space_group": "P-3m1", "share_of_atoms": 0.625, "formation_energy_eV_per_atom": -0.682, "structure_is_from": "the Materials Project"}, {"formula": "BaCl2", "space_group": "Pnma", "share_of_atoms": 0.375, "formation_energy_eV_per_atom": -3.03, "structure_is_from": "the Materials Project"}], "energy_above_that_mixture_meV_per_atom": 15}, "structure": {"origin_choice": 2, "cell": {"a": 4.775, "c": 10.46}, "sites": [["Ba", "2c", 0.25, 0.25, 0.316], ["Cd", "2a", 0.75, 0.25, 0], ["Sb", "2c", 0.25, 0.25, 0.8318], ["Cl", "2b", 0.75, 0.25, 0.5]], "relaxed_in": "r²SCAN+rVV10", "before_relaxation": {"source": "a calculated one from the Alexandria database", "space_group": "P4/nmm", "origin_choice": 2, "cell": {"a": 4.856, "c": 10.6}, "sites": [["Ba", "2c", 0.25, 0.25, 0.3166], ["Cd", "2a", 0.75, 0.25, 0], ["Sb", "2c", 0.25, 0.25, 0.8323], ["Cl", "2b", 0.75, 0.25, 0.5]]}}, "notes_on_the_results": {"notes": ["The values with spin–orbit coupling rest on a further run, with no atom moved. All the others leave it out. The states at the Fermi level that it has with the coupling are averaged over about 0.1 eV, and the mesh of k-points doesn't resolve so few.", "With a gap as narrow as this crystal's, r²SCAN+rVV10 can put the wrong valley lowest, as it does in Ge.", "Through its 4 Cl, Ba shares edges with 4 Ba, and corners with 4 Ba (Ba–Cl–Ba 102°). That count leaves out Cd and Sb.", "No moments survive from a start with parallel spins.", "The band gap is direct, at Γ.", "With spin–orbit coupling any gap is at most 0.03 eV.", "In r²SCAN+rVV10, a gap as narrow as this crystal's is often half the real one, or less."], "on_the_method": {"known_error": "On compounds with a large volume per atom in our tests, it missed measured formation enthalpies by 0.06 eV per atom and volumes by 1.7% on average. Its competing phases and elements may have used any of our builds. Put on one zero, their energies agreed within 0.13 meV per atom in nine of ten, but about one magnetic run in fifty ended in another state."}}, "run_times": {"relaxation_and_ground_state": ["The learned potential PET-MAD, first guess at the structure, which DFT may not use (8 atoms): 17 s on 4 vCPUs (AMD EPYC).", "r²SCAN+rVV10 single point, 6 runs (8 atoms): from 10 s (64 k-points, light settings) to 21 s (75 k-points, spin-polarised) on 4 vCPUs (Intel Xeon), summing to 90 s.", "r²SCAN+rVV10 relaxation (8 atoms, 192 k-points, 6 steps): 16 s on 16 vCPUs (Intel Xeon).", "r²SCAN+rVV10 single point with band energies (8 atoms, 100 k-points, bands at 78 k-points): 9 s on 16 vCPUs (Intel Xeon).", "r²SCAN+rVV10 single point with band energies, 2 runs (8 atoms, 100 k-points, bands at 3 k-points): 11 to 12 s each on 4 vCPUs (Intel Xeon).", "r²SCAN+rVV10+SOC single point with band energies, 2 runs (8 atoms, 64 k-points): 13 s (bands at 11 k-points) and 33 s (with a search for the band edges over many further k-points) on 16 vCPUs (Intel Xeon).", "r²SCAN+rVV10+SOC single point with density of states (8 atoms, 72 k-points, 576-point k-mesh for the density of states): 1.7 min on 16 vCPUs (Intel Xeon).", "Together these used 55 vCPU-minutes."]}}